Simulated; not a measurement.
{"material": "monolayer MoSe₂ on Sn(100)", "family": "contacts to monolayer semiconductors", "design": {"channel": "MoSe2", "contact": "Sn", "face": null}, "system": "monolayer MoSe₂ on Sn(100)", "channel": "MoSe₂", "contact": "Sn", "contact_structure": "white tin", "contact_face": "(100)", "method": "One unstrained sheet on a slab of the contact, relaxed in r²SCAN+rVV10 by our DFT code, with 0.1 eV of Gaussian smearing, from a structure that the learned potential PET-MAD had chosen and relaxed. The free sheet's HSE06 band edges, with spin–orbit shifts from r²SCAN in VASP, are placed by the electrostatic potential at the sheet's innermost atoms. The values are the cells' weighted mean.", "check_against_measurements": {"summary": "Against published spectra of 18 monolayers on clean conductors (such as those of Bruix et al.), hole barriers were 0.20 eV off (root mean square, and 0.64 at worst), and the change from one channel to another 0.13 eV off, while three monolayer transistors' electron barriers (Xing et al. and Liu et al.) were 0.16 to 0.63 eV under the calculated ones. The change from one contact to another is much less sure: in those spectra it was 0.23 eV off, no better than predicting no change (0.20), and in devices, mostly of thicker flakes that were calculated as one sheet, it was 0.34 eV off against 0.42, a gain that rests on one laboratory's series, with only 5 of 14 large calculated changes measured at half their size or more. One more measured contact gave no result, as its relaxation didn't settle. A later comparison, with one spectrum each of MoSSe, WSSe, PtTe₂, phosphorene, arsenene and PbI₂ (such as that of Sakano et al.), was worse: their hole barriers were 0.38 eV off (0.73 for phosphorene), and a change of channel 0.41 eV, against 0.73 for predicting none. Beyond those, only the dichalcogenides of Mo and W, PtSe₂, InSe and GaSe were compared. The other properties, the metallic compounds and most of the other contacts weren't.", "properties": {"electron barrier": {"bar": "missed, with an error of 0.23 eV in a change of contact in spectra, against 0.20 for predicting no change, though it met the bar in devices and, over all the spectra, for a change of channel", "least_change_taken_as_resolved": "0.45 eV"}, "hole barrier": {"bar": "missed, with an error of 0.23 eV in a change of contact in spectra, against 0.20 for predicting no change, though it met the bar in devices and, over all the spectra, for a change of channel", "least_change_taken_as_resolved": "0.45 eV"}}, "failed": {"a barrier's change between two contacts, against spectra": "an error in a change of 0.23 eV, against a bar of 0.40 and 0.20 for predicting no change, though it beat that against devices"}}, "limits": "This is an ideal, clean and static contact to an undoped sheet, unlike a metal that is evaporated straight onto one. The free sheet's edges are moved rigidly, which leaves out the contact's screening of the gap and the mixing of their states. Barriers read from transistors can be far lower. Only Fe, Co and Ni have spin, and no charge density wave is looked for. The sheet can shift one thin slab's work function by up to about 0.3 eV.", "definitions": "The electron barrier is the sheet's conduction edge less the Fermi level, and the hole barrier the Fermi level less its valence edge. The spacing is between the two facing planes of atoms. The work of separation parts the two without letting either relax.", "free_sheet": {"lattice_A": [3.304, 3.304], "ionisation_energy_eV": 5.622, "electron_affinity_eV": 3.817}, "values": {"electron_barrier_eV": 0.692, "hole_barrier_eV": 1.113, "work_function_of_slab_underside_eV": 4.213, "vacuum_level_change_on_adding_sheet_eV": 0.302, "rigid_work_of_separation_J_per_m2": 0.412, "spacing_between_outer_planes_A": 3.303}, "cells": [{"contact_thickness": "4 planes", "contact_strains": [0.0434, -0.0223], "area_A2": 37.81, "weight": 0.5, "values": {"electron_barrier_eV": 0.744, "hole_barrier_eV": 1.062, "work_function_of_slab_underside_eV": 4.268, "vacuum_level_change_on_adding_sheet_eV": 0.3, "rigid_work_of_separation_J_per_m2": 0.412, "spacing_between_outer_planes_A": 3.347}, "largest_force_eV_per_A": 0.008, "structure_from_learned_potential": {"cell_A": [[6.607, 0.0, 0.0], [-3.304, 5.722, 0.0], [0.0, 0.0, 29.408]], "symbols": ["Mo", "Se", "Se", "Mo", "Se", "Se", "Mo", "Se", "Se", "Mo", "Se", "Se", "Sn", "Sn", "Sn", "Sn", "Sn", "Sn", "Sn", "Sn", "Sn", "Sn", "Sn", "Sn", "Sn", "Sn", "Sn", "Sn"], "positions_A": [[0.143, 1.225, 20.75], [0.142, 3.132, 22.408], [0.144, 3.131, 19.094], [-1.509, 4.086, 20.749], [-1.51, 5.994, 22.408], [-1.508, 5.992, 19.094], [3.444, 1.226, 20.748], [3.445, 3.132, 22.406], [3.446, 3.135, 19.095], [1.793, 4.087, 20.749], [1.793, 5.993, 22.406], [1.794, 5.996, 19.095], [-1.573, 2.739, 15.662], [0.079, -0.122, 15.662], [1.994, 2.279, 15.669], [0.342, 5.14, 15.669], [3.303, 0.001, 12.76], [1.651, 2.862, 12.76], [-2.891, 5.008, 12.759], [-1.239, 2.147, 12.759], [4.954, 2.864, 9.871], [6.606, 0.002, 9.871], [2.063, 2.148, 9.87], [0.412, 5.01, 9.87], [3.301, 0.004, 7.0], [1.649, 2.865, 7.0], [3.714, 5.011, 7.0], [5.366, 2.15, 7.0]]}, "structure_after_dft": {"cell_A": [[6.607, 0.0, 0.0], [-3.304, 5.722, 0.0], [0.0, 0.0, 29.408]], "symbols": ["Mo", "Se", "Se", "Mo", "Se", "Se", "Mo", "Se", "Se", "Mo", "Se", "Se", "Sn", "Sn", "Sn", "Sn", "Sn", "Sn", "Sn", "Sn", "Sn", "Sn", "Sn", "Sn", "Sn", "Sn", "Sn", "Sn"], "positions_A": [[0.15, 1.236, 20.695], [0.149, 3.143, 22.353], [0.15, 3.141, 19.032], [-1.502, 4.097, 20.695], [-1.502, 6.004, 22.353], [-1.502, 6.002, 19.032], [3.451, 1.238, 20.695], [3.452, 3.146, 22.352], [3.451, 3.146, 19.035], [1.799, 4.099, 20.695], [1.8, 6.007, 22.352], [1.799, 6.008, 19.035], [-1.607, 2.756, 15.688], [0.045, -0.105, 15.688], [2.012, 2.214, 15.685], [0.36, 5.075, 15.685], [3.303, 0.001, 12.807], [1.651, 2.862, 12.807], [-2.891, 5.008, 12.806], [-1.239, 2.147, 12.806], [4.954, 2.864, 9.912], [6.606, 0.002, 9.912], [2.063, 2.148, 9.912], [0.412, 5.01, 9.912], [3.301, 0.004, 7.066], [1.649, 2.865, 7.066], [3.714, 5.011, 7.066], [5.366, 2.15, 7.066]]}}, {"contact_thickness": "5 planes", "contact_strains": [0.0434, -0.0223], "area_A2": 37.81, "weight": 0.5, "values": {"electron_barrier_eV": 0.641, "hole_barrier_eV": 1.165, "work_function_of_slab_underside_eV": 4.159, "vacuum_level_change_on_adding_sheet_eV": 0.304, "rigid_work_of_separation_J_per_m2": 0.412, "spacing_between_outer_planes_A": 3.259}, "largest_force_eV_per_A": 0.008, "structure_from_learned_potential": {"cell_A": [[6.607, 0.0, 0.0], [-3.304, 5.722, 0.0], [0.0, 0.0, 32.336]], "symbols": ["Mo", "Se", "Se", "Mo", "Se", "Se", "Mo", "Se", "Se", "Mo", "Se", "Se", "Sn", "Sn", "Sn", "Sn", "Sn", "Sn", "Sn", "Sn", "Sn", "Sn", "Sn", "Sn", "Sn", "Sn", "Sn", "Sn", "Sn", "Sn", "Sn", "Sn"], "positions_A": [[0.146, 1.217, 23.678], [0.145, 3.124, 25.336], [0.147, 3.122, 22.023], [-1.506, 4.078, 23.678], [-1.507, 5.985, 25.336], [-1.504, 5.983, 22.023], [3.447, 1.218, 23.678], [3.448, 3.125, 25.335], [3.449, 3.127, 22.024], [1.796, 4.079, 23.678], [1.796, 5.986, 25.335], [1.797, 5.988, 22.024], [-1.574, 2.743, 18.586], [0.078, -0.118, 18.586], [1.991, 2.285, 18.593], [0.339, 5.146, 18.593], [3.303, 0.001, 15.682], [1.651, 2.862, 15.682], [-2.891, 5.008, 15.681], [-1.239, 2.147, 15.681], [4.954, 2.864, 12.785], [6.606, 0.002, 12.785], [2.063, 2.148, 12.785], [0.412, 5.01, 12.785], [3.301, 0.004, 9.872], [1.649, 2.865, 9.872], [3.714, 5.011, 9.871], [5.366, 2.15, 9.871], [4.952, 2.866, 7.0], [6.604, 0.005, 7.0], [2.062, 2.151, 7.0], [0.41, 5.012, 7.0]]}, "structure_after_dft": {"cell_A": [[6.607, 0.0, 0.0], [-3.304, 5.722, 0.0], [0.0, 0.0, 32.336]], "symbols": ["Mo", "Se", "Se", "Mo", "Se", "Se", "Mo", "Se", "Se", "Mo", "Se", "Se", "Sn", "Sn", "Sn", "Sn", "Sn", "Sn", "Sn", "Sn", "Sn", "Sn", "Sn", "Sn", "Sn", "Sn", "Sn", "Sn", "Sn", "Sn", "Sn", "Sn"], "positions_A": [[0.155, 1.23, 23.529], [0.154, 3.138, 25.187], [0.155, 3.137, 21.868], [-1.497, 4.092, 23.529], [-1.497, 5.999, 25.187], [-1.497, 5.998, 21.868], [3.457, 1.233, 23.529], [3.457, 3.14, 25.188], [3.456, 3.14, 21.869], [1.805, 4.094, 23.529], [1.805, 6.001, 25.188], [1.805, 6.001, 21.869], [-1.601, 2.74, 18.61], [0.051, -0.121, 18.61], [2.003, 2.236, 18.608], [0.351, 5.097, 18.608], [3.303, 0.001, 15.729], [1.651, 2.862, 15.729], [-2.891, 5.008, 15.729], [-1.239, 2.147, 15.729], [4.954, 2.864, 12.876], [6.606, 0.002, 12.876], [2.063, 2.148, 12.876], [0.412, 5.01, 12.876], [3.301, 0.004, 9.999], [1.649, 2.865, 9.999], [3.714, 5.011, 9.999], [5.366, 2.15, 9.999], [4.952, 2.866, 7.167], [6.604, 0.005, 7.167], [2.062, 2.151, 7.166], [0.41, 5.012, 7.166]]}}], "run_times": ["starting structure from the learned potential PET-MAD, 2 runs (28 to 32 atoms): 22 s each on 16 vCPUs (Intel Xeon).", "r²SCAN+rVV10 relaxation in our DFT code, 2 runs (28 to 32 atoms): 149 to 249 s each on 16 vCPUs (AMD EPYC, Intel Xeon).", "r²SCAN+rVV10 single point in our DFT code, 2 runs (28 to 32 atoms): 39 to 147 s each on 16 vCPUs (AMD EPYC, Intel Xeon).", "r²SCAN+rVV10 single points on the whole and its two parts in our DFT code (28 atoms): 110 s on 16 vCPUs (Intel Xeon).", "r²SCAN+rVV10 single points on the whole and its two parts in our DFT code (32 atoms): 72 s on 16 vCPUs (AMD EPYC)."]}